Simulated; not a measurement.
{"material": "amorphous Al₃₄Nb₁₁Te₅₅ oxide", "family": "optical oxide films and glasses", "design": {"base": "Te", "second": "Nb", "second_percent": 11, "third": "Al", "third_percent": 34, "fourth": null, "fourth_percent": 0}, "nominal_atomic_percent": {"Al": 11.79, "Nb": 3.81, "O": 65.34, "Te": 19.06}, "method": "The learned potential PET-MAD-S 1.6 cooled 6 melts of about 102 atoms (starting temperature 3100 to 3400 K) at 67 to 75 K/ps, with its pressure corrected to DFT's, to 45% of their starting temperature, and then to 300 K in a few ps. r²SCAN+rVV10 then relaxed each glass's atoms and volume at 0 K. Springs kept the hot anions from pairing. So fast a quench leaves more disorder than a real glass has, and the composition may really crystallise or unmix. VASP then calculated the cells in r²SCAN+rVV10 at one k-point, without spin. A cell counts as relaxed if no force is over 0.15 eV/Å. A learned potential proposes how the ions follow a strain or a field, and directions in which it slides are pinned. That can leave one cell's modulus a fifth too high. The moduli are Voigt's averages, an upper bound. Neighbours are counted within 1.32 times the cation's usual distance to its three nearest anions, and their means are over the cations. The mean bond length averages each kind of bond's median. The formation energy is from the elements' crystals and molecules, whose runs had their own cutoff and k-meshes, with no correction. The electrons' responses are plain r²SCAN's. The spectrum is of independent electrons on a finer mesh, with the empty bands raised by HSE06's shift. Tauc's line is fitted where α is 30,000 to 200,000 per cm, and no gap is given where it ends well below the cells' lowest transitions. The index is at 633 nm, from ε∞ in a finite field, with that spectrum's dispersion.", "check_against_measurements": {"summary": "Against measurements on dense films and bulk glasses of oxides and oxynitrides, this method's mean error, and its root-mean-square error in a change, were: density 1% low and 5% (45 cases); Young's modulus 18% low and 21% (29 cases); index 1% high and 3% (34 cases); dielectric constant κ 3% low and 37% (76 cases); Tauc gap 13% low and 23% (31 cases, and 1 with no value). Over amorphous materials of all sorts, they were 1% high and 2% for 50 bond lengths, and 1% high and 13% for 53 coordination numbers. No formation energy or thermal conductivity was compared.", "properties": {"density": {"bar": "met", "least_change_taken_as_resolved": "12%"}, "Young's modulus": {"bar": "missed, with an error in a change of 21% (23% among films), against a bar of 11% and 64% for predicting no change", "least_change_taken_as_resolved": "26%"}, "refractive index": {"bar": "missed, with an error in a change of 4.1% among films, against a bar of 3.5% and 19% for predicting no change", "least_change_taken_as_resolved": "7%"}, "dielectric constant κ": {"bar": "missed, with an error in a change of 37% (45% among films), against a bar of 15% and 90% for predicting no change", "least_change_taken_as_resolved": "57%"}, "Tauc gap": {"bar": "missed, with an error in a change of 23%, against a bar of 9% and 39% for predicting no change", "least_change_taken_as_resolved": "26%"}, "mean bond length": {"bar": "missed, with an error in a change of 2.7% among films, against a bar of 2% and 22% for predicting no change", "least_change_taken_as_resolved": "4%"}, "mean coordination number": {"bar": "missed, with an error in a change of 13% (15% among films), against a bar of 10% and 69% for predicting no change", "least_change_taken_as_resolved": "17%"}}}, "density_g_per_cm3": {"mean": 4.712, "standard_error": 0.036, "cells": 6}, "youngs_modulus_gpa": {"mean": 59.1, "standard_error": 1.507, "cells": 6}, "refractive_index": {"mean": 1.992, "standard_error": 0.016, "cells": 4}, "static_dielectric_constant": {"mean": 14.259, "standard_error": 0.971, "cells": 4}, "tauc_gap_ev": {"mean": 3.805, "standard_error": 0.058, "cells": 4}, "mean_coordination": {"mean": 4.307, "standard_error": 0.06, "cells": 6}, "mean_bond_length_angstrom": {"mean": 1.895, "standard_error": 0.004, "cells": 6}, "formation_energy_ev_per_atom": {"mean": -1.96, "standard_error": 0.005, "cells": 6}, "reuss_lower_bound_on_youngs_modulus_gpa": 51.621, "neighbours": {"Al": {"O": {"number": 4.708, "median_distance_angstrom": 1.818}}, "Nb": {"O": {"number": 5.375, "median_distance_angstrom": 1.961}}, "O": {"Al": {"number": 0.848, "median_distance_angstrom": 1.818}, "Nb": {"number": 0.322, "median_distance_angstrom": 1.961}, "Te": {"number": 1.112, "median_distance_angstrom": 1.934}}, "Te": {"O": {"number": 3.836, "median_distance_angstrom": 1.934}}}, "spectrum": {"note": "Near and below the gap it includes the defect states that so fast a quench leaves.", "photon_energy_ev": [2.8, 3.3, 3.8, 4.3, 4.8, 5.3, 5.8, 6.3, 6.8], "epsilon_2": [0.0, 0.0, 0.019, 0.401, 1.334, 2.283, 3.334, 4.173, 4.527]}, "notes_on_the_results": {"remarks": ["HSE06's highest filled and lowest empty levels at Γ, which may be a defect's, lie 3.91, 3.67, 3.78, 3.95 eV apart in the cells. It puts the six levels on each side of the gap 0.93 eV further apart, on average, than r²SCAN does.", "Tauc's line is fitted to the cells' mean r²SCAN spectrum of independent electrons, raised by that much, where α is 30,000 to 200,000 cm⁻¹. α first reaches 10,000 cm⁻¹ at 4.10 eV and 100,000 cm⁻¹ at 4.70 eV.", "The cells' own indices are 2.017, 2.012, 1.946, 1.993, and those cells' mean density is 4.701 g/cm³."]}, "run_times": ["melt and quench on the learned potential PET-MAD-S 1.6 (with VASP's single points, to correct its pressure), 6 runs (101 to 104 atoms): 7,032 to 11,407 s each on 4 vCPUs (AMD EPYC).", "r²SCAN+rVV10 relaxation in VASP, 6 runs (101 to 104 atoms): 353 to 2,153 s each on 16 vCPUs (AMD EPYC, Intel Xeon).", "r²SCAN response to a field in VASP, 4 runs (101 to 104 atoms): 1,517 to 3,493 s each on 16 vCPUs (AMD EPYC).", "r²SCAN+rVV10 force constants in VASP, 4 runs (101 to 104 atoms): 513 to 910 s each on 16 vCPUs (AMD EPYC, Intel Xeon).", "r²SCAN+rVV10 elastic constants in VASP, 6 runs (101 to 104 atoms): 736 to 1,572 s each on 16 vCPUs (AMD EPYC, Intel Xeon).", "HSE06 levels in VASP, 4 runs (101 to 104 atoms): 252 to 406 s each on 16 vCPUs (AMD EPYC, Intel Xeon).", "r²SCAN optical spectrum in VASP, 4 runs (101 to 104 atoms): 604 to 1,037 s each on 16 vCPUs (AMD EPYC)."]}